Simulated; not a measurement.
{"formula": "MgAgAl4", "space_group": "C2/m", "property": "electric field gradients and quadrupole couplings", "method": {"name": "r²SCAN", "program": "dft", "known_error": "In our tests on 74 crystals, 83 quadrupole couplings of various elements lay typically 10% from the measured ones, and within 25% four times in five, though small ones can be far off."}, "notes": ["The gradients are for atoms at rest. Vzz is the tensor's principal value of largest size. A coupling is the size of eQVzz/h, for the isotope's tabulated quadrupole moment Q (Stone, IAEA, INDC(NDS)-0833, 2021). A site's number counts its element's sites in the structure's order."], "caution": "Some of these results are doubtful; see the notes after them.", "values": {"sites": {"Mg": {"Vzz_1e21_V_per_m2": 0.19, "asymmetry": 0.18, "isotope": "25Mg", "quadrupole_coupling_size_MHz": 0.906, "highest_NQR_line_MHz": 0.27}, "Ag": {"Vzz_1e21_V_per_m2": -1.09, "asymmetry": 0.51}, "Al1": {"Vzz_1e21_V_per_m2": 0.54, "asymmetry": 0.12, "Vzz_axis": "at 30° to its shortest bond (to Al)", "isotope": "27Al", "quadrupole_coupling_size_MHz": 1.92, "highest_NQR_line_MHz": 0.574}, "Al2": {"Vzz_1e21_V_per_m2": -0.83, "asymmetry": 0.56, "Vzz_axis": "along c", "isotope": "27Al", "quadrupole_coupling_size_MHz": 2.95, "highest_NQR_line_MHz": 0.84}}}, "structure": {"cell": {"a": 5.003, "b": 8.7, "c": 5.004, "beta": 109.65}, "sites": [["Mg", "2a", 0, 0, 0], ["Ag", "2d", 0, 0.5, 0.5], ["Al", "4g", 0, 0.332, 0], ["Al", "4h", 0, 0.1738, 0.5]], "relaxed_in": "r²SCAN", "starting_structure": "a calculated one from the Alexandria database"}, "ground_state": {"method": "r²SCAN", "program": "dft", "energy_above_hull_meV_per_atom": 108, "magnetic_order": "none"}, "notes_on_the_results": {"notes": ["By Löwdin's projections, Al1's p orbital along the axis of Vzz holds 0.75 electrons, and the two across it 0.82 each on average; Al2's p orbital along the axis of Vzz holds 0.83 electrons, and the two across it 0.77 each on average. These counts move charge from anions to cations, so they compare only between sites with like neighbours, and to about 0.03 electron. In our tests an imbalance of under 0.2 electron followed the gradient poorly.", "At Mg and Ag, a coarser mesh of k-points may change the gradient by up to a quarter, or by 0.04 × 10²¹ V/m² where it is small."]}, "run_times": {"this_property": ["r²SCAN single point with electric field gradients, 2 runs (6 atoms): 14 s (13×13×13 k-mesh) and 24 s (16×16×16 k-mesh) on 16 vCPUs (Intel Xeon).", "r²SCAN single point (6 atoms, 840 k-points): 16 s on 4 vCPUs (AMD EPYC).", "Together these used 11 vCPU-minutes."]}}